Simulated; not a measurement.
{"formula": "Lu2TiO5", "space_group": "Pnma", "property": "surface energy and band edges", "of": {"face": "(0 0 1)", "termination": "O, with Lu at 0.11 Å beneath it as cut"}, "method": {"name": "r²SCAN on a slab, with HSE06 for the band edges that are marked so", "program": "dft", "known_error": "In our tests on ten faces, ionisation energies were on average 0.4 eV off in HSE06 and 0.8 in r²SCAN, and up to 1.1 and 1.7 too low (MgO), and seven faces' affinities 0.3 and 0.4 eV off on average, and up to 0.9 and 1.2; the surface energy is untested."}, "notes": ["The band edges are the crystal's own, and leave out the face's states in the gap.", "The cut breaks 10.9 Lu–O (2.30 Å) and 5.4 Ti–O (1.90 Å) bonds per nm², for the two new faces together.", "The slab is bare and stoichiometric. A learned potential (PET-OMat) chose its cut and starting positions, from which r²SCAN relaxed it, with its middle held. A reconstruction may have been missed.", "The remaining notes are on the crystal's structure and ground state.", "In a wide-gap oxide of Ti, V, Nb, Ta, Mo or W, the gap in r²SCAN is typically 0 to 15% below the measured edge of absorption, by our tests."], "caution": "Some of these results are doubtful; see the notes after them.", "structure": {"cell": {"a": 10.167, "b": 3.612, "c": 11.136}, "sites": [["Lu", "4c", 0.1203, 0.25, 0.2249], ["Lu", "4c", 0.1354, 0.25, 0.556], ["Ti", "4c", 0.1692, 0.25, 0.883], ["O", "4c", 0.2246, 0.25, 0.0458], ["O", "4c", 0.2504, 0.25, 0.7295], ["O", "4c", 0.2635, 0.25, 0.3856], ["O", "4c", 0.4947, 0.25, 0.106], ["O", "4c", 0.4991, 0.25, 0.6523]], "relaxed_in": "r²SCAN", "starting_structure": "a calculated one from the Materials Project", "slab": {"atoms": 64, "thickness_A": 22.3, "surface_cell": {"a": 3.61, "b": 10.17, "gamma": 90.0}}}, "values": {"surface_energy_J_per_m2": 1.42, "ionisation_energy_eV": 6.23, "electron_affinity_eV": 2.57, "ionisation_energy_hse06_eV": 7.04, "electron_affinity_hse06_eV": 1.94, "gap_at_face_eV": 2.75, "filled_surface_states_above_valence_top_eV": 0.91, "tensile_surface_stress_averaged_over_directions_N_per_m": 2.2, "outer_atoms_move_out_from_slab_middle_A": {"O": -0.05}}, "ground_state": {"method": "r²SCAN", "program": "dft", "energy_above_hull_meV_per_atom": 0, "magnetic_order": "none"}, "notes_on_the_results": {"notes": ["The surface stress isn't converged with thickness: a thinner slab gives 1.5 N/m.", "Another cut of this face gives 1.37 J/m².", "The remaining notes are on the crystal's structure and ground state.", "Only estimates put some other structures of this formula higher, so one may still be lower. They rest partly on a stored DFT result in the DFT code's r²SCAN+rVV10, shifted by a fit to the scale of the DFT code's r²SCAN, and partly on a structure that a learned potential relaxed, and DFT didn't."]}, "run_times": {"this_property": ["The learned potential PET-OMat, first guess at the structure, which DFT may not use (32 atoms): 13 s on 4 vCPUs (Intel Xeon).", "The learned potential PET-OMat, screening and relaxations of candidate slabs, 4 runs: from 2.6 min (at most 128 atoms, 1 face) to 17 min (at most 128 atoms, 15 faces) on 16 vCPUs, summing to 30 min.", "r²SCAN relaxation in a fixed cell, 8 runs (cell with vacuum): from 29 s (32 atoms, 10 k-points, 8 steps) to 5.7 min (192 atoms, 4 k-points, 6 steps) on 16 vCPUs (Intel Xeon), summing to 15 min.", "r²SCAN single point, 8 runs (cell with vacuum): from 24 s (64 atoms, 4 k-points) to 3.1 min (192 atoms, 4 k-points) on 16 vCPUs (Intel Xeon), summing to 9.2 min.", "r²SCAN single point, 7 runs (32 atoms): from 30 s (8 k-points, cell with vacuum) to 84 s (12 k-points, cell with vacuum) on 4 vCPUs (Intel Xeon), summing to 6.7 min.", "r²SCAN single point with band energies, 4 runs (cell with vacuum): from 75 s (64 atoms, 12 k-points, bands at 21 k-points) to 4.8 min (96 atoms, 12 k-points, bands at 21 k-points) on 16 vCPUs, summing to 11 min.", "r²SCAN single point with band energies, 2 runs (32 atoms, bands at 1 k-point): 21 s (12 k-points) and 43 s (24 k-points) on 4 vCPUs (Intel Xeon).", "HSE06 single point with band energies (32 atoms, 12 k-points, bands at 3 k-points): 55 s on 16 vCPUs (Intel Xeon).", "HSE06 single point, 4 runs (cell with vacuum): from 77 s (32 atoms, 8 k-points) to 7.0 min (128 atoms, 2 k-points) on 16 vCPUs (Intel Xeon), summing to 13 min.", "Together these used 21 vCPU-hours.", "These runs were for 4 cuts of its faces together."]}}